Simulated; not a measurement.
{"series": "the N 1s line of N that is bonded to three Ga and one Al at an interface, from that of the GaN there, by the stack", "what_changes": "the stack, and the atom's own place and strain", "about": "These values are gathered from the members' own records, and the series may have further members that aren't given here. A pair of members is compared in the methods that have both. The methods disagree on it if two put it in opposite orders, each by more than any stated margin, and it's otherwise too close to tell if one is within that margin. Signs are counted likewise. A percentage is null where the mean size is within the margin. Agreement between methods doesn't show that they're right.", "quantities": [{"quantity": "its shift, in eV", "methods_and_checks": ["XPS binding energies by ΔSCF in VASP 6.6.1, with plane waves to 420 eV and PAW potentials, in the screened hybrid HSE06, the meta-GGA r²SCAN and the GGA PBEsol, each self-consistent. A binding energy is the total energy with one core electron taken from one atom, less the ground state's, with the atoms held. The valence electrons relax about the hole. The hole is spherical and has no spin, and the other core electrons are frozen, so there are no multiplets, spin–orbit splittings, satellites or widths. The structures were relaxed beforehand in our DFT code's HSE06. The runs have the one k-point (¼, ¼, ¼). The electron leaves the cell, and the hole's periodic images are removed by this study's own solution of Komsa and Pasquarello's model, with the layers' calculated optical permittivities. That leaves a lone hole at its nearest interface, with the thick layer on each side going on for ever, and with any layer of under 8.5 Å between them as it is. No layer has free carriers. Each binding energy is calculated as a difference from the same line in a gas, and put on an absolute scale by the measured N 1s at 405.56 eV in NH₃ (as given in Huang, J. Chem. Theory Comput., 20, 7990, 2024). A shift uses no measured value. The valence edge of GaN is its bulk's, at the layer's middle in the clean stack, in each functional's own bands, and a crystal's includes spin–orbit coupling. Its distance from this cell's last filled level is our DFT code's, with r²SCAN's for PBEsol. A measurement from the Fermi level is higher by that level's height over the edge. Against measurements, this study's HSE06 values (r²SCAN's at metals) were off on average by 0.32 eV (28.4%) in 55 shifts of atoms at interfaces or defects (with the right sign in 50 of the 51 of 0.3 eV or more), 0.33 eV (12.1%) in 16 shifts between layers (with the right sign in 16 of the 16 of 0.3 eV or more) and 0.42 eV (42% of a typical shift of 1 eV) in 38 lines counted from another element's or from a metal's Fermi level. Our marks are 25% with nine right signs in ten for each of the first two groups, and 0.5 eV for the third. By those, the first misses. Without GeO₂'s values, whose miss led us to change Ge's PAW file, the first group was 0.29 eV (26.6%) off, and the first misses. 49 more measured values have no calculated one. A measured peak's assignment to a bonding is itself often inferred, and some were measured on another shell, as Ga's and Ge's 3d. As a test of the frozen core, HSE06's shifts between gas molecules were set against all-electron ΔSCF in PySCF: N 1s was, on average over 5 shifts, 0.07 eV (2%) off. Each value is one atom's, in one small model, and atoms of one bonding differ by a few tenths of an eV in a glass. The core is frozen but for the hole."], "members": [{"member": "N1 in a stack of Al₀.₂₅Ga₀.₇₅N on GaN(0001), 0.9 Å into the GaN from interface 2", "HSE06": -0.12, "r²SCAN": -0.11, "PBEsol": -0.12}, {"member": "N1 in a stack of Al₀.₅Ga₀.₅N on GaN(0001), 0.9 Å into the GaN from interface 2", "HSE06": -0.18, "r²SCAN": -0.16, "PBEsol": -0.18}, {"member": "N14 in a stack of Al₂O₃ on GaN(0001), 1.1 Å into the GaN from interface 2", "note": "The disorder of so small a cell leaves a built-in field of about 0.9 V/nm in the film, in HSE06, which shifts its levels with depth. The Al₂O₃ has partly ordered, following the crystal, with its O in five planes, so it is no true glass, though its band edges are taken as the glass's.", "HSE06": -0.03, "r²SCAN": -0.04, "PBEsol": -0.05}, {"member": "N166 in a stack of Al₀.₅Ga₀.₅N on GaN(0001), 1.0 Å into the Al₀.₅Ga₀.₅N from interface 1", "HSE06": 0.04, "r²SCAN": 0.04, "PBEsol": 0.02}, {"member": "N171 in a stack of Al₀.₂₅Ga₀.₇₅N on GaN(0001), 1.0 Å into the Al₀.₂₅Ga₀.₇₅N from interface 1", "HSE06": 0.01, "r²SCAN": 0.01, "PBEsol": -0.01}, {"member": "N3 in a stack of Al₂SiO₅ on GaN(0001), 1.1 Å into the GaN from interface 2", "HSE06": -0.21, "r²SCAN": -0.21, "PBEsol": -0.21}], "agreement": {"margin": 0.1, "all methods": {"on_each_member's_sign": {"agree": 3, "disagree": 0, "too_close_to_tell": 3}, "on_each_pair's_order": {"agree": 8, "disagree": 0, "too_close_to_tell": 7}}, "r²SCAN against HSE06": {"on_each_member's_sign": {"agree": 3, "disagree": 0, "too_close_to_tell": 3}, "on_each_pair's_order": {"agree": 8, "disagree": 0, "too_close_to_tell": 7}, "mean_difference": 0.00333, "mean_absolute_difference_as_percent_of_the_mean_size": null, "mean_absolute_difference_in_changes_between_members_as_percent_of_their_mean_size": 9.4}, "PBEsol against HSE06": {"on_each_member's_sign": {"agree": 3, "disagree": 0, "too_close_to_tell": 3}, "on_each_pair's_order": {"agree": 8, "disagree": 0, "too_close_to_tell": 7}, "mean_difference": -0.01, "mean_absolute_difference_as_percent_of_the_mean_size": null, "mean_absolute_difference_in_changes_between_members_as_percent_of_their_mean_size": 9.4}}}]}